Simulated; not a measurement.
{"formula": "Ni2Pd9Zn", "space_group": "P4/mmm", "property": "electric field gradients and quadrupole couplings", "method": {"name": "r²SCAN", "program": "our DFT code", "known_error": "In our tests on 74 crystals, none a known magnet or with a U, 83 quadrupole couplings lay typically 10% from the measured ones, but small ones can be far off, and in four salts with nearly degenerate d orbitals Fe's Mössbauer splittings were mostly 1.6 to 3 times too large."}, "notes": ["The gradients are for atoms at rest. Vzz is the tensor's principal value of largest size. A coupling is the size of eQVzz/h, for the isotope's tabulated quadrupole moment Q (Stone, IAEA, INDC(NDS)-0833, 2021). A site's number counts its element's sites in the structure's order.", "The gradient at Ni is less sure than the known error says. In our repeats of gradients over 0.3 × 10²¹ V/m² that passed our other checks, our DFT code's and VASP's sizes differed by over a quarter at 17 of 48 sites of Ni and 12 of 44 of Ir, against 4% of all others.", "The gradients are those of the magnetic state, whose order, uneven filling of the orbitals or slight distortion can give a site a gradient or an asymmetry that the structure's symmetry forbids. Where it makes a site's atoms differ, the largest is given. An NQR line leaves out the hyperfine field of that order, which would split it.", "The remaining notes are on the crystal's structure and ground state.", "r²SCAN can give a metal moments that are too large, or that the real one lacks, and can choose the wrong order."], "caution": "Some of these results are doubtful; see the notes after them.", "values": {"sites": {"Ni": {"Vzz_1e21_V_per_m2": 1.95, "asymmetry": 0.0, "isotope": "61Ni", "quadrupole_coupling_size_MHz": 7.64, "highest_NQR_line_MHz": 3.82}, "Pd1": {"Vzz_1e21_V_per_m2": -2.46, "asymmetry": 0.0, "isotope": "105Pd", "quadrupole_coupling_size_MHz": 39.3, "highest_NQR_line_MHz": 11.8}, "Pd2": {"Vzz_1e21_V_per_m2": 0.92, "asymmetry": 0.95, "isotope": "105Pd", "quadrupole_coupling_size_MHz": 14.7, "highest_NQR_line_MHz": 3.93}, "Pd3": {"Vzz_1e21_V_per_m2": -0.92, "asymmetry": 0.0, "isotope": "105Pd", "quadrupole_coupling_size_MHz": 14.7, "highest_NQR_line_MHz": 4.42}, "Pd4": {"Vzz_1e21_V_per_m2": -1.26, "asymmetry": 0.79, "isotope": "105Pd", "quadrupole_coupling_size_MHz": 20.1, "highest_NQR_line_MHz": 5.5}, "Zn": {"Vzz_1e21_V_per_m2": 0.03}}}, "structure": {"cell": {"a": 3.84, "c": 11.534}, "sites": [["Ni", "2g", 0, 0, 0.3355], ["Pd", "1c", 0.5, 0.5, 0], ["Pd", "2e", 0, 0.5, 0.5], ["Pd", "2h", 0.5, 0.5, 0.3353], ["Pd", "4i", 0, 0.5, 0.1699], ["Zn", "1a", 0, 0, 0]], "relaxed_in": "r²SCAN", "starting_structure": "a calculated one from the Alexandria database"}, "ground_state": {"method": "r²SCAN", "program": "our DFT code", "energy_above_hull_meV_per_atom": 50, "magnetic_order": "ferromagnetic", "kind_of_order_is_decided_in_this_method": false}, "notes_on_the_results": {"notes": ["At Zn, a coarser mesh of k-points changes the gradient by 58%.", "The gradient at Pd1, Pd2, Pd3 and Pd4 is what is left of large parts that cancel. In our repeats of gradients over 0.3 × 10²¹ V/m² that passed our other checks, our DFT code's and VASP's sizes differed by over a quarter at 3 of 36 sites of Pd and 12 of 55 of Pt.", "At Ni, Pd1, Pd2, Pd3 and Pd4, a coarser mesh of k-points may change the gradient by up to a quarter, or by 0.04 × 10²¹ V/m² where it is small.", "At Zn the asymmetry comes out as 0.00, with Vzz along c, and 67Zn's coupling and highest NQR line as 0.085 and 0.025 MHz. Only Vzz is given as a value, and it shows only that the gradient is near zero, since in a metal so small a one may be mostly the k-mesh's noise.", "Where the asymmetry is near 1, Vzz's sign and axis say little.", "The remaining notes are on the crystal's structure and ground state.", "The magnetic order is undecided, since the lowest states are too close to rank with confidence."]}, "run_times": {"this_property": ["Our DFT code, r²SCAN single point with electric field gradients, 2 runs (12 atoms, spin-polarised): 40 s (486 k-points) and 1.7 min (1,152 k-points) on 16 vCPUs."]}}